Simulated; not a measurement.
{"formula": "Ag4Zn", "space_group": "Immm", "property": "orbital make-up of the electronic states", "method": {"name": "r²SCAN, with Löwdin's projections of the states", "program": "our DFT code", "known_error": "In our tests on 61 crystals, our DFT code and VASP agreed within 0.05 eV on a centre and 1 point on a share nine times in ten, but another choice of orbitals often changes a share by 10 to 60% of itself, and typically moves a centre by 0.1 eV, or by 0.3 for an early metal's d and 0.7 for a metal's p."}, "notes": ["Our DFT code projects the states on free atoms' orbitals, made orthogonal by Löwdin's method, and our own script averages over energy, so counts and shares are approximate.", "A shell's centre is the mean energy of the middle 80% of its filled states, over all its element's atoms, and its marks are the means around their 10% and 90% points. Its count includes its share of the bonds, so a formally empty shell has one too.", "In our tests against measurement (in arXiv:1505.05245 and arXiv:2007.11150), r²SCAN put the d states of Zn and Cd 1.6 to 3.2 eV too high.", "Energies are from the Fermi level, and states are counted down to −12 eV, or −17 for Zn 3d. A shell may have gaps between its marks, so its centre is a mean and needn't be a level. Weight in a distant band can pull a mark far out, and the centre too.", "Densities of states are of both spins, and are converged to about 5%, except beside narrow peaks and in dips. Those at the Fermi level are averaged over about 0.1 eV, so beside a steep edge they take in its tail."], "caution": "Some of these results are doubtful; see the notes after them.", "structure": {"cell": {"a": 2.899, "b": 3.946, "c": 14.548}, "sites": [["Ag", "4i", 0, 0, 0.1986], ["Ag", "4i", 0, 0, 0.4042], ["Zn", "2a", 0, 0, 0]], "relaxed_in": "r²SCAN", "starting_structure": "a calculated one from the Alexandria database"}, "values": {"filled_shells": {"Ag 4d": {"electrons_per_atom": 9.9, "centre_eV": -4.93, "lower_mark_eV": -6.3, "upper_mark_eV": -3.6}, "Zn 3d": {"electrons_per_atom": 10.0, "centre_eV": -7.73, "lower_mark_eV": -7.9, "upper_mark_eV": -7.0}}, "states_at_the_fermi_level_per_eV_per_atom": 0.26, "mean_states_per_eV_per_atom_in_ranges_from_the_fermi_level": {"−1.5 to 0 eV": 0.26, "−0.3 to 0 eV": 0.27, "0 to 0.3 eV": 0.26, "0 to 1.5 eV": 0.25}, "shares_at_the_fermi_level_percent": {"Ag 4d": 12, "the rest": 88}, "states_at_the_fermi_level_per_eV_per_atom_of_its_element": {"Ag 4d": 0.038, "Zn 3d": 0.005}}, "ground_state": {"method": "r²SCAN", "program": "our DFT code", "energy_above_hull_meV_per_atom": 17, "magnetic_order": "none"}, "notes_on_the_results": {"notes": ["Within 1.5 eV of the Fermi level the density of states, per eV and atom and averaged over about 0.1 eV, is highest (0.28) at −1.05 eV. Within 1.5 eV of the Fermi level it is lowest (0.23) at the lower end of that range.", "The rest of the states lies in shells that aren't named, such as most elements' outer s, or in no orbital, as between the atoms. At the Fermi level it is so large that the named shells are a poor description. Most metals' empty p shells aren't projected on, so their neighbours' counts and shares take in part of that weight."]}, "run_times": {"this_property": ["Our DFT code, r²SCAN single point with density of states (5 atoms, 12×12×12 k-mesh, 23×23×23 k-mesh for the density of states): 35 s on 16 vCPUs (AMD EPYC)."]}}